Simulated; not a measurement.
{"step": "Al(C2H5)3Cl* + Ti(N(CH3)2)2Cl* → Ti(N(CH3)2)2(C2H5)Cl* + Al(C2H5)2Cl*", "face": "Al₃Ti(110)", "about": "Part of a network of reactions for the thermal atomic layer deposition of Al3Ti on itself. The slab was cut from the crystal at rev-vdW-DF2's lattice (a = 3.833, c = 8.610 Å), and is 8.1 Å thick, with its lowest 57% of atoms held and Al outermost. In rev-vdW-DF2 it had the lowest surface energy of 23 endings of 9 low-index faces that aren't polar, each in its smallest cell, at chemical potentials midway between those of the film's equilibria with its two neighbouring solids. In rev-vdW-DF2's tests of this slab with Cl, CO and an adatom, a finer k-mesh than the energies' moved an energy of adsorption by up to 0.03 eV (1.9%), a wider cell (where the site was the same) by 0.007 eV (0.5%), and more held layers by 0.07 eV (4.5%), where the percentages are of those energies' mean size.", "method": "Plane-wave PAW DFT in our DFT code. rev-vdW-DF2 made the structures and vibrations, from starts that learned potentials proposed, and r²SCAN+rVV10, optB88-vdW and RPBE are single points on those structures. optB88-vdW is close kin to rev-vdW-DF2, so their agreement shows little, and RPBE has no dispersion, so it binds large fragments too weakly. A star marks what is adsorbed. Each fragment is alone in its cell on a clean face, where a film that grows is crowded and rough. Energies are electronic, with no zero-point energy unless they say so. The slab is Al88Ti24, with its lowest 64 atoms held, in a cell of 1.87 nm² by 30 Å, with a dipole correction. Its k-mesh is 2×2 shifted for structures and 2×2 shifted for energies, which are extrapolated from a Gaussian smearing of 0.2 eV. Each energy had a search for lower electronic states. rev-vdW-DF2's also tested for a magnet, and the other methods have spin only where it found one. Wavenumbers are with the slab held still, so by the reduced mass the stretch of a bond to one of its atoms is too low, by up to about half where that atom is much the lighter. Reactants and products are each at their lowest found, and apart, from runs that aren't among those timed here. Atoms count as bonded within 1.22 times the sum of their covalent radii plus 0.1 Å, and hollows of different stacking aren't told apart.", "search": "The learned potential PET-MAD began 18 scans and 40 guesses with the bonds half made, and refined the lowest, which it also tried at 24 other places. Another learned potential climbed from 32 copies of the lowest tops. DFT tried 3 of the lowest paths, and a lower one may exist. Moves between sites and conformers are taken to be faster than the step. One calculator jumped between all these structures, which is the likely cause of any warning on its trajectory's energy.", "known_errors": ["Against 15 barriers of small molecules on Ru, Rh, Ir and NiAl, derived from measurements (three are those of functionals that match molecular beams, one of them RPBE), the mean absolute error was 0.41 eV (46% of the mean size) in rev-vdW-DF2, 0.50 (55%) in r²SCAN+rVV10, 0.35 (39%) in optB88-vdW and 0.16 (18%) in RPBE. On average rev-vdW-DF2 put the 7 from the gas 0.56 eV (77%) too low, the 5 splittings on the surface 0.29 eV (31%) too low and the 3 recombinations 0.28 eV (22%) too high. In rev-vdW-DF2, 29 differences between them of over 0.2 eV (0.87 on average) were 58% off, and 86% had the right sign. So rev-vdW-DF2 missed our pass mark (0.2 eV and 25%, with differences under 50% off and 85% right in sign). RPBE met it. Trends between faces are barely tested. No measured case had a halogen, a precursor or a large ligand, or was on Mo or a silicide.", "In all 26 whole reactions that were checked against tabulated enthalpies (of metal halides, carbonyls and RuO₄), all four methods put the way from the gaseous precursor to the film too far uphill, by a mean 1.6 to 1.9 eV a molecule (47% to 57% of the mean size). Their spread doesn't show this error, and how it's shared among the steps is unknown.", "A random 162 steps were searched again on PET-MAD alone, about three times as hard and from another seed. In rev-vdW-DF2 its top was over 0.1 eV lower (about 14% of a typical barrier) in 24, and that much higher in 11. Only 10 of the lower ones were converged saddles that lead to the products, and those were at most 0.5 eV lower.", "As a test of the program alone, VASP made r²SCAN+rVV10 single points on the same structures for 1099 steps of smaller fragments without spin. Its barriers differed from our DFT code's by a mean 0.004 eV (0.6% of their mean size), and by at most 0.03."], "outcome": "On the lowest proposed path DFT couldn't converge this step's saddle, so the barrier is only an estimate, which may be too high or too low. The top is no stationary point: DFT relaxed it with its reacting coordinates held where PET-MAD's path was highest, and with springs on any other bond within the adsorbate that was about to part. ", "reaction_energy_eV": {"rev-vdW-DF2": -0.12, "r²SCAN+rVV10": -0.21, "optB88-vdW": 0.03, "RPBE": 0.53, "range": "0.74 eV, 333% of their mean size (0.24 eV without RPBE)", "signs": "differ, but only by RPBE's"}, "in_rev-vdW-DF2": {"apart": {"Al(C2H5)3Cl*": "C to 1 Al; Cl to 1 Al", "Ti(N(CH3)2)2Cl*": "Ti to 4 Al and 1 Ti; N to 1 Al (×2)", "Al(C2H5)2Cl*": "Al to 2 Al and 1 Ti; Cl to 1 Al", "Ti(N(CH3)2)2(C2H5)Cl*": "Ti to 4 Al and 1 Ti; C to 1 Al; N to 1 Al (×2); Cl to 1 Al"}, "at_the_top": {"bonds_to_the_slab_Å": {"C16–Al(s)": [2.16], "Ti24–Ti(s)": [2.71], "Ti24–Al(s)": [2.83, 2.85, 2.88, 3.09], "N29–Al(s)": [2.0], "N38–Al(s)": [2.0], "Cl43–Al(s)": [2.43]}, "own_bonds_Å": {"Al1–C2": 1.97, "C2–C5": 1.54, "Al1–C9": 1.97, "C9–C12": 1.53, "C16–C19": 1.53, "Al1–Cl23": 2.18, "Ti24–N29": 2.15, "C25–N29": 1.47, "N29–C30": 1.48, "Ti24–N38": 2.2, "C34–N38": 1.48, "N38–C39": 1.48, "Ti24–Cl43": 2.42}, "bader_charge_e": -1.92, "bader_charges_e": {"Al1": 2.23, "C2": -0.66, "C5": 0.04, "C9": -0.66, "C12": 0.03, "C16": -0.58, "C19": -0.02, "Cl23": -0.84, "Ti24": 1.17, "C25": 0.28, "N29": -1.35, "C30": 0.31, "C34": 0.3, "N38": -1.36, "C39": 0.29, "Cl43": -0.75}, "work_function_eV": {"clean": 4.31, "with_it": 3.75}, "d_band_centre_of_the_bonded_atoms_when_clean_eV": 1.23, "moment_of_the_cell_μB": 0.23, "largest_move_of_a_slab_atom_Å": 0.32, "wavenumbers_cm-1": "22 31 39 52 64 69 77 79 92 95 100 104 115 120 125 132 138 144 155 169 180 184 191 197 211 222 223 226 234 235 245 258 259 264 280 283 297 307 319 336 353 387 405 411 486 521 533 581 601 621 648 890 894 899 902 912 919 936 941 975 990 1007 1014 1026 1054 1066 1069 1085 1103 1121 1122 1181 1183 1190 1194 1204 1215 1219 1351 1356 1364 1371 1381 1385 1391 1399 1405 1411 1412 1425 1430 1433 1436 1437 1439 1444 1446 1448 1451 1452 1454 1459 2805 2853 2855 2880 2893 2895 2895 2900 2902 2905 2923 2923 2937 2941 2946 2948 2955 2964 2969 2972 2972 2985 2992 3011 3023 3024 3063"}}, "notes": ["Whatever has over nine atoms other than H is in a wider cell than the rest. Each energy is taken against its own cell's clean slab."], "doubts": ["Some of these results are doubtful; see the notes after them."], "notes_on_the_results": {"doubts": ["The top has a moment in r²SCAN+rVV10 that differs from rev-vdW-DF2's by over 2 μB, so that energy may include the slab's own magnetism."]}, "run_times": ["a search for a fragment's poses with the learned potential PET-MAD (135 atoms): 1,539 s on 16 vCPUs (Intel Xeon).", "a search for a step's saddles with the learned potential PET-MAD (155 atoms): 3,618 s on 16 vCPUs (AMD EPYC).", "rev-vdW-DF2 search for a saddle and its ends in our DFT code, with the learned potential PET-MAD choosing the steps, 2 runs (155 atoms): 1,453 to 10,624 s each on 16 vCPUs (AMD EPYC, Intel Xeon).", "rev-vdW-DF2 relaxation of a slab in our DFT code (112 atoms): 39 s on 16 vCPUs (AMD EPYC).", "rev-vdW-DF2 single point on a slab in our DFT code, with a search for lower electronic states, 3 runs (112 to 155 atoms): 28 to 382 s each on 16 vCPUs (AMD EPYC, Intel Xeon).", "r²SCAN+rVV10 single point on a slab in our DFT code, with a search for lower electronic states, 2 runs (112 to 155 atoms): 76 to 1,298 s each on 16 vCPUs (AMD EPYC).", "optB88-vdW single point on a slab in our DFT code, with a search for lower electronic states, 2 runs (112 to 155 atoms): 32 to 200 s each on 16 vCPUs (AMD EPYC).", "RPBE single point on a slab in our DFT code, with a search for lower electronic states, 2 runs (112 to 155 atoms): 31 to 221 s each on 16 vCPUs (AMD EPYC).", "searches for saddles and their ends with a learned potential, and not DFT (155 atoms): 30 s on one shared H100.", "rev-vdW-DF2 force constants of an adsorbate by finite differences in our DFT code, 8 runs (155 atoms): 1,251 to 3,846 s each on 16 vCPUs (AMD EPYC, Intel Xeon)."]}